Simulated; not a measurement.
{"material": "amorphous Ti₅₅La₂₇Nb₁₈", "nominal_atomic_percent": {"La": 27.0, "Nb": 18.0, "Ti": 55.0}, "how_its_cells_were_made": "The learned potential PET-MAD-S 1.6 cooled 6 melts of about 100 atoms (starting temperature 1400 to 1600 K) at 11 to 13 K/ps, with its pressure corrected to DFT's, to 45% of their starting temperature, and then to 300 K in a few ps. VASP, in r²SCAN at one k-point, without spin, then relaxed each glass's atoms and volume at 0 K. So fast a quench leaves more disorder than a real glass has, and the composition may really crystallise or unmix.", "caution": "Some of these results are doubtful; see the notes after them.", "cell": "Number 1 of 6. One cell's values scatter about the glass's.", "atoms_in_the_cell": {"La": 26, "Nb": 18, "Ti": 54}, "structure": {"method": "A learned potential's quench, relaxed in r²SCAN by VASP.", "cubic_cell_side_angstrom": 13.046, "positions_angstrom": {"La": [[0.86, 11.89, 1.51], [6.98, 11.91, 10.45], [5.88, 8.58, 5.56], [3.46, 1.8, 1.76], [5.86, 4.11, 0.49], [2.83, 2.26, 6.33], [0.98, 12.26, 5.15], [5.87, 12.99, 0.68], [7.01, 5.36, 5.27], [7.03, 11.49, 7.13], [4.69, 5.58, 7.59], [0.58, 2.11, 3.91], [3.1, 4.76, 3.81], [5.28, 7.14, 2.51], [0.83, 1.31, 11.96], [5.31, 2.72, 10.31], [3.29, 10.26, 6.62], [5.06, 8.81, 9.52], [2.94, 9.04, 12.5], [4.17, 12.93, 8.19], [7.14, 2.28, 3.18], [5.72, 12.67, 4.36], [3.8, 10.58, 2.75], [7.11, 2.09, 6.8], [3.29, 12.4, 11.39], [0.58, 3.68, 1.04]], "Nb": [[8.51, 10.8, 12.99], [4.06, 5.98, 10.96], [7.03, 5.69, 10.43], [7.65, 7.17, 8.2], [8.36, 7.81, 3.67], [11.06, 11.48, 0.18], [9.44, 2.74, 1.35], [2.79, 3.85, 11.77], [1.21, 12.75, 8.45], [8.74, 6.04, 12.46], [0.89, 9.38, 4.41], [1.87, 10.2, 9.52], [7.13, 10.21, 2.65], [1.44, 6.62, 11.04], [6.08, 9.81, 0.12], [10.14, 12.57, 10.76], [2.11, 7.85, 2.33], [9.2, 0.32, 5.23]], "Ti": [[13.01, 4.05, 10.75], [8.67, 1.77, 9.75], [11.87, 11.37, 8.63], [11.38, 1.07, 1.15], [10.94, 4.52, 12.85], [1.94, 7.47, 8.24], [8.76, 0.68, 12.79], [2.2, 2.06, 9.46], [8.03, 4.3, 8.39], [11.06, 8.18, 7.85], [5.78, 7.17, 12.47], [3.08, 5.89, 0.53], [12.97, 11.62, 10.99], [0.26, 6.68, 0.52], [8.58, 5.24, 2.26], [9.96, 9.76, 2.14], [2.48, 7.41, 5.24], [0.42, 9.7, 7.22], [7.82, 8.55, 11.19], [10.28, 4.4, 10.02], [10.77, 1.52, 3.77], [10.89, 10.72, 6.4], [12.55, 5.84, 8.63], [0.04, 3.11, 7.97], [11.77, 6.61, 11.24], [11.24, 4.25, 2.81], [10.51, 9.91, 10.76], [11.32, 11.66, 3.66], [11.93, 1.01, 9.29], [9.17, 12.61, 2.34], [8.02, 8.02, 1.08], [10.3, 8.41, 12.72], [11.86, 0.67, 6.57], [9.67, 12.83, 7.92], [8.97, 9.78, 8.55], [12.13, 4.34, 5.49], [1.52, 5.23, 6.55], [10.72, 6.81, 1.69], [9.63, 7.19, 9.86], [12.82, 7.2, 6.11], [0.2, 6.41, 3.5], [10.32, 2.72, 7.69], [12.8, 8.73, 9.81], [11.24, 8.89, 4.52], [10.13, 5.55, 7.12], [10.75, 2.12, 11.57], [8.38, 3.43, 11.87], [12.61, 8.91, 2.11], [9.55, 3.68, 4.98], [8.91, 10.63, 4.62], [2.02, 4.76, 9.14], [9.05, 8.28, 6.16], [10.49, 6.22, 4.35], [12.89, 9.32, 12.48]]}}, "density": {"method": "The volume that VASP's r²SCAN gave after the learned potential's quench.", "known_error": "Against 31 measured amorphous metals it was 3% high on average, and its root-mean-square error in a change was 9%.", "g_per_cm3": 5.89}, "resistivity": {"method": "Calculated by the Kubo–Greenwood formula, in r²SCAN without spin, by our plane-wave PAW DFT code, at 500 eV on a shifted 3×3×3 mesh. The formula's delta function is broadened to a half-width of 0.1 eV at 1/e of its height. The conductivity is averaged over the axes. The structure is VASP's relaxed one, with no thermal motion, so the temperature enters only by the Fermi function. Spin–orbit coupling, localisation beyond the cell, and a real sample's impurities, voids and surfaces are left out.", "known_error": "It narrowly missed our bar on 93 measured amorphous metals with under 40% of Mn, Fe and Co. It was about 10% low on average, and the root-mean-square error of the logarithm was 26% (32% among films), against 53% for one constant. By a split made afterwards, the 71 that are based on transition metals give 21% against 28%, with 83% of clearly different pairs in the right order, where our bar is 85%. All ten that measure over 300 µΩ cm came out at 0.4 to 0.7 of that. Only one of the 93 held nitrogen, and none was a boride or phosphide of an early transition metal.", "at_300_k_microohm_cm": 146.0, "at_other_broadenings_microohm_cm": {"0.05 eV": 154.0, "0.2 eV": 144.0, "0.4 eV": 140.0}, "notes_on_the_results": {"cautions": ["Among the checked alloys that were calculated at 100 to 200 µΩ cm, one constant did as well as this method (22%), so a small difference from another such alloy may not be real."]}}, "density_of_states": {"method": "Our sums over the same levels, in r²SCAN without spin, by our plane-wave PAW DFT code, each broadened by exp(−x²/s²) with s = 0.15 eV, and counting both spins.", "known_error": "It wasn't checked against measurements. A measured Sommerfeld coefficient is larger than the bare one, by the electrons' coupling to vibrations and spins.", "at_the_fermi_level_per_ev_and_atom": 1.3}, "notes_on_the_results": {"caution": ["Some or all of this alloy's cells have partly unmixed, into domains about as wide as a cell. So the values can depend on the cell's size, and needn't be a uniform glass's."]}, "run_times": ["r²SCAN ground state and Kubo–Greenwood sums in our DFT code (98 atoms): 628 s on 16 vCPUs (AMD EPYC)."]}